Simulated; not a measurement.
{"what": "Modifying a surface, as before an etch: added HF, on Ge(111), with one H on each top Ge atom", "coverage": "2 HF molecules in the cell, which is 1.6 per nm², or 2/9 for each (1×1) cell of the unreconstructed face", "series": "The coverage changes, through 1, 2, 3, 4 and 6 in the cell.", "method": "Plane-wave PAW DFT in our DFT code, with a smooth cutoff centred on 570 eV, a Γ-centred 3×3 mesh, a dipole correction, and Gaussian smearing of 0.02 eV, extrapolated to zero. Slabs and gases were relaxed in r²SCAN+rVV10. RPBE, rev-vdW-DF2 and HSE06 are single points on the r²SCAN+rVV10 structures and lattice, and of those only rev-vdW-DF2 has dispersion. The cell keeps the untreated lattice, so a modified layer can be strained. Energies have no zero-point, thermal or spin–orbit terms, and none is a barrier. Each slab's energy had a search for lower electronic states, spin-polarised ones included (a lighter one in HSE06). Each gas is the lowest of a few shapes, in each functional's own lowest spin, which needn't be the measured ground state.", "starting_surface": "Ge₅₄H₁₈, over 124.7 Å². The slab was cut from the bulk crystal, with 3 bilayers and an H-capped back. The lowest bilayer and its H are held.", "search": "Basin hopping with short anneals, on the learned potentials PET-MAD-XS and PET-MAD-S (1.6), which have no spin, tried 4,114 structures, with the added atoms on the surface, in its bonds and beneath it. From the lowest, 400 more were tried on another learned potential. The lowest structures on like materials, at a neighbouring coverage (after a further search) and with other added elements were also tried here, first on a learned potential. The surface's own atoms could move, but none was added or lost. A structure didn't count if a molecule had come off (but for a hydride that hydrogen bonds hold), if two like added atoms had bonded, if one lay among the held atoms, or if it stood over 6 Å above the starting top. DFT calculated 20 of them and relaxed 10, with PET-MAD-S choosing the optimiser's steps. The lowest in this cell needn't be the real surface's form, nor one that it can reach.", "known_errors": "This kind's check against measurements passed for structures, and missed for energies and levels. In r²SCAN+rVV10, 25 bond lengths of adatoms on metals, Si and Ge were off by a mean 1.3% (0.03 Å), and the commonest site was right in all 30 layers, though for I on Ni(100) the lowest structure was a rebuilt one, and not the measured overlayer. It overbound H, O, Cl and I on metals by a mean 12% of the bond to the free atom (0.41 eV in 14 cases, against a mark of 8%), and by 28% in the four with a halogen. On those 14, rev-vdW-DF2 erred by 12% and RPBE by 5%. They take the lowest calculated coverage, which can be below the measured one. In r²SCAN+rVV10, eight changes of a work function, ionisation energy or electron affinity were off by a mean 38% (0.51 eV, against a mark of 25%), and 11 of 12 measured signs were right. The largest error was 87% (2.6 eV), for O on diamond, where the search found a rebuilt layer that the real surface needn't have. No binding energy was checked on a semiconductor. Against nine measured enthalpies of reactions among main-group gases, the bare electronic energies were off by a mean 2% (0.16 eV) in r²SCAN+rVV10, 8% in RPBE, 5% in rev-vdW-DF2 and 2% in HSE06. Against four of tungsten's fluorides, which also lack spin–orbit coupling, r²SCAN+rVV10 overbound by a mean 7% (0.9 eV). Removal energies haven't been checked against measurements, and aren't etch rates. They can jump by several eV between coverages, with how well the hole heals. Of about 1,600 whose remaining atoms another calculation also reached, a fifth were over 10% lower with the rest in its lowest known form. RPBE's removal energies can be far below the others'. In one test each on Si, TiN and HfO₂, relaxing the slabs in RPBE at its own volume raised them by 1, 5 and 19% (up to 0.65 eV), which closed under a fifth of that difference. A second search, twice as hard and from another seed, ended over 0.05 eV a cell above or below the first in 3 of 78 plain overlayers, and in 33 of 76 rebuilt layers. Those 33 differed by a median 3% of the mean reaction energy (0.04 eV), and four by over 10%. On the same structures and one k-point, VASP differed from our DFT code by a mean 0.7% in both 173 reaction energies (0.01 eV) and 100 removal energies (0.03 eV). Lower structures can still have been missed. A rebuilt layer's shift of levels depends on the structure that its search ended in, which all the methods share. In 76 such layers a second search moved it by a mean 22% (0.24 eV) in r²SCAN+rVV10, and by up to 2 eV, with a change of sign. It moved 78 plain overlayers' shifts by a mean 4%, and seven of those by 0.05 to 0.5 eV.", "lowest_structure_in_r²SCAN+rVV10": "Back bonds broken in the cell: 1. Added atoms that lie beneath a neighbour, other than H on N, O or a halogen: 0. Atoms other than H, N, O, S and halogens that lie over 1.2 Å from the starting places that they best match: 1 Ge (up to 1.3 Å). Still whole: 1 of the 2 HF. A whole HF that only dispersion holds didn't count, and might be lower.", "reaction_energies_eV (negative is downhill)": [{"reaction": "HF(g) → HF(surface, split or whole)", "mean_from_the_starting_surface": {"r²SCAN+rVV10": -0.13, "RPBE": 0.12, "rev-vdW-DF2": -0.1, "HSE06": 0.07}, "methods_on_its_sign": "they disagree, though the two with dispersion agree", "mean_from_1_to_2_in_the_cell": {"r²SCAN+rVV10": -0.51, "RPBE": -0.21, "rev-vdW-DF2": -0.46, "HSE06": -0.35}}], "taking_off_an_atom": {"about": "The energy to take one atom of the surface into the gas, alone or with ligands from within 5 Å. PET-MAD-S ranked up to 12 unlike atoms that have enough within that reach, mostly with only their own and the nearest others, and DFT relaxed what the easiest of those left behind. That had no further search, so each value is an upper bound on its reaction's energy in this cell. A lone atom was taken from a modified site. Bonds and moves are net changes, since a like atom can drop into the hole. Only these products were tried.", "from_this_surface": [{"leaves_as": "GeF₂(g)", "its_unpaired_electrons_in_r²SCAN+rVV10": 0, "energy_eV": {"r²SCAN+rVV10": 2.84, "RPBE": 1.57, "rev-vdW-DF2": 2.08, "HSE06": 2.62}, "methods_on_the_sign": "they agree", "bonds_cut": {"Ge–Ge": 3, "F–H": 1}, "net_bonds_gained_by_the_rest": {"Ge–H": 1}, "its_ligands": "It had 1 of its 2 ligands, and took 1 from other atoms.", "atoms_tried": 2, "largest_move_of_the_rest_Å": 2.78, "doubts": ["Some of these results are doubtful; see the notes after them."], "with_the_rest_in_its_lowest_known_form": {"about": "Another calculation reached a lower structure of the remaining atoms, by taking GeCl₂ off the surface with added HCl (2 in the cell). Getting there from this one may take several hops, which weren't calculated.", "energy_eV": {"r²SCAN+rVV10": 1.21, "RPBE": 0.63, "rev-vdW-DF2": 1.03, "HSE06": 0.9}}, "notes_on_the_results": {"doubts": ["It has little or no gap in r²SCAN+rVV10, and the mesh was chosen for a slab with one."]}}], "from_the_starting_surface": [{"leaves_as": "GeH(g)", "its_unpaired_electrons_in_r²SCAN+rVV10": 1, "energy_eV": {"r²SCAN+rVV10": 5.63, "RPBE": 4.2, "rev-vdW-DF2": 4.74, "HSE06": 5.51}, "methods_on_the_sign": "they agree", "bonds_cut": {"Ge–Ge": 3}, "its_ligands": "It had 1 of its 1 ligand already.", "atoms_tried": 2, "largest_move_of_the_rest_Å": 0.19, "doubts": ["Some of these results are doubtful; see the notes after them."], "notes_on_the_results": {"doubts": ["It has little or no gap in r²SCAN+rVV10, and the mesh was chosen for a slab with one."]}}], "gave_no_value": ["GeF"]}, "the_modified_layer": {"about": "All in r²SCAN+rVV10, as means over each group. For the surface's own atoms, two numbers are the values before and after the modification. Bonds are judged by distance. A back bond joins two of the starting surface's atoms, other than H and terminal groups, and counts as broken once it's 25% longer or another atom has gone into it. ICOHP (more negative for a stronger covalent bond, and not a bond energy) and the bond order ICOBI come from our DFT code's own, still provisional projection, and compare only between bonds of the same elements. Bader's charges are left out where their basins are in doubt. Löwdin's depend on the projection, and show only trends.", "added_atoms": [{"atoms": "1 F, bonded to 1 H", "height_over_those_Å": -0.07, "Bader_charge_e": -0.79, "Löwdin_charge_e": -0.49, "F–H": {"length_Å": 0.947, "ICOHP_eV": -9.07, "ICOBI": 0.64}}, {"atoms": "1 F, bonded to 1 Ge", "height_over_those_Å": 1.83, "Bader_charge_e": -0.75, "Löwdin_charge_e": -0.48, "F–Ge": {"length_Å": 1.832, "ICOHP_eV": -5.61, "ICOBI": 0.55}}, {"atoms": "1 H, bonded to 1 F", "height_over_those_Å": 0.07, "Bader_charge_e": 0.74, "Löwdin_charge_e": 0.48, "H–F": {"length_Å": 0.947, "ICOHP_eV": -9.07, "ICOBI": 0.64}}, {"atoms": "1 H, bonded to 1 Ge", "height_over_those_Å": 1.56, "Bader_charge_e": -0.36, "Löwdin_charge_e": -0.08, "H–Ge": {"length_Å": 1.556, "ICOHP_eV": -5.8, "ICOBI": 0.84}}], "lowest_and_highest_added_atom_over_the_starting_top_Å": [-3.32, 1.19], "mean_distance_to_the_nearest_like_added_atom_Å": {"H": 4.76, "F": 2.5}, "the_surface's_atoms": [{"atoms": "1 Ge, bonded to 1 F of the added atoms", "rise_Å": 1.28, "Bader_charge_e": [0.0, 0.59], "change_of_Löwdin_charge_e": 0.49, "back_bonds_an_atom": {"before": 4.0, "kept": 3.0, "broken": 1.0}, "kept_back_bonds": {"to": "Ge", "length_Å": [2.438, 2.466], "ICOHP_eV": [-5.29, -5.29], "ICOBI": [0.904, 0.873]}}, {"atoms": "1 Ge, bonded to 1 H of the added atoms", "rise_Å": -0.11, "Bader_charge_e": [0.0, 0.28], "change_of_Löwdin_charge_e": 0.08, "back_bonds_an_atom": {"before": 4.0, "kept": 3.0, "broken": 1.0}, "kept_back_bonds": {"to": "Ge", "length_Å": [2.449, 2.438], "ICOHP_eV": [-5.25, -5.32], "ICOBI": [0.889, 0.902]}}], "broken_back_bonds_in_the_cell": 1, "held_by_hydrogen_bonds_alone": {"HF": 1}}, "levels_eV": {"about": "The edges are the highest filled and lowest empty levels on the mesh, from the vacuum over the top face. The whole slab's are often states of its untreated back, so the upper half's take only levels with a third or more of their weight above about the starting slab's middle, and can jump by 1 eV or more as a level crosses that share. They are a thin slab's, which may be surface states, and aren't the bulk's ionisation energy or electron affinity.", "edges": {"r²SCAN+rVV10": {"before": {"whole_slab": [-4.54, -3.73], "upper_half": [-4.54, -3.73]}, "after": {"whole_slab": [-5.13, -4.3], "upper_half": [-5.13, -4.3]}}, "HSE06": {"before": {"whole_slab": [-4.7, -3.52], "upper_half": [-4.7, -3.52]}, "after": {"whole_slab": [-5.31, -4.1], "upper_half": [-5.31, -4.1]}}}, "rise_of_the_vacuum_level_over_the_held_atoms'_potential": {"r²SCAN+rVV10": 0.58, "RPBE": 0.56, "rev-vdW-DF2": 0.56, "HSE06": 0.6}}, "other_structures": {"others_that_r²SCAN+rVV10_relaxed_to_within_0.01_to_0.2_eV_a_cell": 3, "some_with_other_sites_or_bonds (which needn't be the next lowest)": [{"r²SCAN+rVV10_energy_above_this_one_eV_a_cell": 0.16, "added_atoms": "2 H bonded to 1 Ge; 1 F bonded to 1 Ge; 1 F bonded to 1 H. Broken bonds of the surface's own: 1."}]}, "structure": {"about": "Relaxed in r²SCAN+rVV10, in Cartesian Å, and without its 27 deepest atoms.", "cell": [[12.0, 0.0, 0.0], [-6.0, 10.392, 0.0], [0.0, 0.0, 30.0]], "added": ["H -2.00 6.58 13.57", "F -2.00 5.63 13.50", "F -2.00 8.11 13.16", "H -2.00 8.09 9.06"], "others": ["H 0.55 6.65 12.50", "H 7.45 6.65 12.50", "H 4.00 0.63 12.49", "H 10.00 3.37 12.39", "H 5.99 10.39 12.37", "H 2.01 10.39 12.37", "H 2.00 3.45 12.36", "H 6.00 3.45 12.36", "H 4.00 6.95 12.35", "Ge -2.00 8.10 11.33", "Ge 0.12 6.87 11.03", "Ge 7.88 6.86 11.03", "Ge 4.00 0.15 11.03", "Ge 10.00 3.44 10.86", "Ge 11.99 0.00 10.83", "Ge 8.01 0.00 10.83", "Ge 1.99 3.46 10.82", "Ge 6.01 3.47 10.82", "Ge 4.00 6.94 10.81", "Ge -0.02 4.62 10.07", "Ge 8.02 4.62 10.07", "Ge 4.00 4.62 10.06", "Ge 1.99 1.15 10.05", "Ge 6.00 1.15 10.05", "Ge 6.01 8.09 10.05", "Ge 1.98 8.09 10.05", "Ge 10.00 1.16 10.04", "Ge 0.00 4.62 7.63", "Ge 8.00 4.62 7.63", "Ge 4.00 4.62 7.62", "Ge 2.00 1.16 7.61", "Ge 5.99 1.16 7.61", "Ge 6.00 8.08 7.61", "Ge 2.00 8.08 7.61", "Ge 10.00 1.15 7.60", "Ge -2.00 8.08 7.50", "Ge 0.00 2.31 6.80", "Ge 8.00 2.31 6.80", "Ge 4.00 9.23 6.80", "Ge 2.00 5.77 6.80", "Ge 6.00 5.77 6.80", "Ge 4.00 2.31 6.79", "Ge -2.00 5.75 6.79", "Ge -4.02 9.25 6.79", "Ge 0.02 9.25 6.79"]}, "run_times": ["r²SCAN+rVV10 relaxation of the starting surface in our DFT code, with other functionals' single points (72 atoms): 608 s on 16 vCPUs (AMD EPYC).", "r²SCAN+rVV10 relaxations of a gas in our DFT code, with other functionals' single points, 3 runs (2 to 3 atoms): 582 to 1,851 s each on 8 vCPUs (AMD EPYC).", "relaxations with the treatment undone, on the learned potential PET-MAD-S (1.6): 28 s on 16 vCPUs (Intel Xeon 6975P-C).", "r²SCAN+rVV10 relaxations of the surfaces that products leave behind, in our DFT code, with other functionals' single points, 2 runs (70 to 73 atoms): 2,344 to 3,005 s each on 16 vCPUs (AMD EPYC).", "HSE06 single points in our DFT code, from r²SCAN+rVV10's states (70 atoms): 98 s on one H200.", "a look for atoms to remove, on the learned potential PET-MAD-S (1.6): 20 s on 16 vCPUs (Intel Xeon).", "basin hopping on the learned potentials PET-MAD-XS and PET-MAD-S (1.6), 5 runs (76 atoms): 617 to 1,070 s each on 16 vCPUs (AMD EPYC, Intel Xeon).", "random changes to structures, with no calculation, 2 runs: 4 to 6 s each on 4 vCPUs (AMD EPYC, Intel Xeon).", "relaxations with a learned potential, and not DFT, 6 runs (76 atoms): 1 to 39 s each on one shared H100.", "r²SCAN+rVV10 relaxations of a coverage's candidates in our DFT code, with other functionals' single points (76 atoms): 8,375 s on 16 vCPUs (Intel Xeon).", "r²SCAN+rVV10 relaxations of the surfaces that products leave behind, in our DFT code, with other functionals' single points (74 atoms): 1,452 s on 32 vCPUs (Intel Xeon 6975P-C).", "HSE06 single points in our DFT code, from r²SCAN+rVV10's states (76 atoms): 90 s on one H100."]}